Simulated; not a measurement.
{"subject": "Diffusion of one Na adatom on bare wurtzite ZnO(10-10)", "series": ["Adatoms on bare wurtzite ZnO(10-10), in which the adatom changes", "Na adatoms on bare faces of compounds and semiconductors, in which the substrate changes"], "substrate": "The cell has Zn₆₄O₆₄ and one adatom, in 12.90 × 10.39 Å at 90°, and is 24.8 Å high. The slab was cut from the bulk crystal, with 4 bilayers, of which the lowest 2 are held. Its back is bare. Its lattice constants are r²SCAN+rVV10's. The clean slab was relaxed in each semilocal method, also from one random shake, which found nothing lower by over 0.02 eV.", "method": {"r²SCAN+rVV10": "Plane-wave PAW in the DFT code, with a cutoff of 570 eV (the middle of a smooth one), 2 × 2 k-points shifted off Γ, Gaussian smearing of 0.01 eV extrapolated to zero, and a dipole correction. Spin is collinear, with a free moment. Each site and saddle is converged to 0.03 eV/Å on DFT's own forces, and each saddle's DFT curvature along its path is negative or nearly zero, unless a doubt says otherwise. Forces had an SCF tolerance of 1e-6 eV an atom, which is looser than the default. Each energy had the default, and the program's search for lower electronic states.", "rev-vdW-DF2": "Converged in the same way in the same cell, with a cutoff of 510 eV. Its points began at r²SCAN+rVV10's, and it had no search of its own for other sites or paths.", "PBEsol": "Converged in the same way in the same cell, with a cutoff of 510 eV. Its points began at r²SCAN+rVV10's, and it had no search of its own for other sites or paths.", "HSE06+D3(BJ)": "Single points on r²SCAN+rVV10's structures, at 510 eV, with the search for lower electronic states. D3 has its published weights, under which its coefficients can jump along a path, so the barriers are HSE06's without it. Only each route's highest saddle was repeated.", "search": "The learned potential PET-MAD-S v1.6.0 and then PET-OMAD-S v1.0.0, corrected to this case's 29 r²SCAN+rVV10 points, proposed the structures. From 18 unlike places it found 1 site and traced 3 paths between sites. Exchange with the surface's atoms isn't covered. Every energy here is DFT's, but which sites a saddle joins, and the stability of each point in other directions, rest on that corrected potential. One more round let routes stop at minima beneath the surface that lie above the lowest site, and gave no clearly lower route on the corrected potential.", "left_out": "The energies have no zero-point or thermal part, and no spin–orbit coupling. The cell is neutral, and the surface has no defects but those named."}, "known_errors": ["Against 87 measured barriers on flat faces, mostly of metals, r²SCAN+rVV10's median error is 26% (0.08 eV), more often too high than too low, which misses our mark of 20%. Between cases that share an adatom or a substrate and differ by over 0.1 eV, it has the right order in 169 of 186 pairs, with a mean error of 47% of the mean difference. The measurements have errors too, and those of different laboratories sometimes differ severalfold. Only 9 of them aren't on metals (Ge(001), Si(001), TiO2(110), graphene), and there the median error is 31% (0.09 eV), or 26% in PBEsol.", "Against 26 measured adsorption energies of metal atoms, nearly all on metals, r²SCAN+rVV10's median error is 26% (0.53 eV; always guessing the measured median gives 15%), and it binds too strongly in 21. That misses our mark of 10%.", "A harder search from other starts, begun on another potential, was made for 19 random cases of this sort (4 slower ones, on the less symmetric faces above all, had not ended, and may do worse). It changed 1 of 18 barriers by over 0.03 eV (+0.12 eV), and 3 more had a value in only one of the searches. Rearranged structures are only met by chance, and it met one over 0.1 eV below the usual search's lowest in 4 of those cases. In one its lowest site was 0.1 eV (3%) lower.", "Thicker or wider slabs of this sort weren't tried with an adatom."], "meanings": "An adsorption energy is from the clean slab and the free atom, and is negative where the atom binds. A barrier for hopping is the highest saddle on the lowest route that was found from the adatom's lowest site to a copy of it, less that site's energy. A structure counts as rearranged, and not as a site, if an atom of the slab has left its place, or if the adatom lies over 2 Å below where it would touch the slab from above (by covalent radii).", "doubts": ["Some of these results are doubtful; see the notes after them."], "energies_eV": {"barrier for hopping, in the easiest direction": {"r²SCAN+rVV10": 0.427, "rev-vdW-DF2": 0.394, "PBEsol": 0.41, "HSE06": 0.379}, "barrier for hopping, in any other direction": {"r²SCAN+rVV10": 0.925, "rev-vdW-DF2": 0.93, "PBEsol": 0.857, "HSE06": 1.08}, "adsorption energy": {"r²SCAN+rVV10": -2.102, "rev-vdW-DF2": -2.144, "PBEsol": -2.178, "HSE06+D3(BJ)": -1.833}}, "agreement_between_methods": ["The barrier for hopping spans 0.048 eV among these 4 methods, or 12% of their mean size.", "The adsorption energy spans 0.345 eV among these 4 methods, or 17% of their mean size.", "They agree on the sign of each energy that more than one of them gives."], "rates_per_second": {"about": "At 25, 100, 250 and 400 °C, for crossing one copy of that saddle from the site that its barrier counts from, by transition-state theory with no tunnelling or recrossing. Every method takes r²SCAN+rVV10's prefactors, which treat the adatom alone, on a held slab, as a quantum harmonic oscillator. The prefactors haven't been checked against measurements, and an error of 0.1 eV in a barrier changes a rate 49-fold at 25 °C and 5.6-fold at 400 °C.", "hopping, in the easiest direction": {"prefactor": "7.5e12, 7.4e12, 7.4e12, 7.3e12 (from vibrations of 2.2, 5.2 and 7.3 THz at the site, and 1.5 and 8.0 THz across the saddle)", "r²SCAN+rVV10": "4.5e5, 1.3e7, 5.7e8, 4.7e9", "rev-vdW-DF2": "1.6e6, 3.5e7, 1.2e9, 8.2e9", "PBEsol": "8.8e5, 2.1e7, 8.3e8, 6.3e9", "HSE06": "2.9e6, 5.6e7, 1.6e9, 1.1e10", "fastest_over_slowest": "6.5, 4.4, 2.9, 2.3"}, "hopping, in any other direction": {"prefactor": "6.5e12, 6.3e12, 6.2e12, 6.2e12 (from vibrations of 2.2, 5.2 and 7.3 THz at the site, and 2.3 and 6.0 THz across the saddle)", "r²SCAN+rVV10": "1.5e-3, 2.0e0, 7.7e3, 7.4e5", "rev-vdW-DF2": "1.2e-3, 1.7e0, 6.9e3, 6.8e5", "PBEsol": "2.1e-2, 1.7e1, 3.5e4, 2.4e6", "HSE06": "3.6e-6, 1.6e-2, 2.5e2, 5.1e4", "fastest_over_slowest": "5.9e3, 1.0e3, 1.4e2, 47"}}, "routes_in_r²SCAN+rVV10": {"barrier for hopping, in the easiest direction": "The route runs along [1-210]. On the corrected potential the route has 1 move, of 3.2 Å, and advances by (-3.2, 0.0) Å.", "barrier for hopping, in any other direction": "The route runs across [1-210]. On the corrected potential the route has 1 move, of 5.2 Å, and advances by (0.0, 5.2) Å."}, "sites_and_saddles_in_r²SCAN+rVV10": {"lowest site": {"nearest_neighbours_A": "2 O at 2.24, 1 Zn at 2.74", "height_over_the_clean_slab's_outermost_atom_A": 1.7, "most_displaced_atom_of_the_slab": "Zn, by 0.21 Å", "adatom's_Bader_charge_e": 0.89, "adatom's_Hirshfeld_moment_muB": 0.04, "cell's_moment_muB": 1.0, "highest_filled_and_lowest_empty_level_at_the_sampled_k_points_from_the_vacuum_eV": {"HSE06+D3(BJ)": [-2.83, -2.68]}, "atoms_around_the_adatom_A": "Na 0.00 0.00 0.00; O -1.52 -0.35 -1.60; O 1.52 -0.35 -1.60; Zn 0.00 0.25 -2.73; Zn -1.63 -2.16 -2.07; Zn 1.63 -2.16 -2.07; O 0.00 2.20 -2.63; O 0.00 -2.95 -2.67; Zn -1.62 3.07 -2.07; Zn 1.62 3.07 -2.07; Zn -3.20 0.24 -2.48; Zn 3.20 0.24 -2.48"}, "saddle of the hop in the easiest direction": {"energy_over_the_lowest_site_eV": 0.427, "nearest_neighbours_A": "1 O at 2.11", "height_over_the_clean_slab's_outermost_atom_A": 1.95, "most_displaced_atom_of_the_slab": "Zn, by 0.11 Å", "adatom's_Bader_charge_e": 0.87, "adatom's_Hirshfeld_moment_muB": 0.1, "cell's_moment_muB": 1.0, "highest_filled_and_lowest_empty_level_at_the_sampled_k_points_from_the_vacuum_eV": {"HSE06+D3(BJ)": [-2.92, -2.72]}, "adatom's_rough_share_of_the_motion_along_the_path": 0.96, "atoms_around_the_adatom_A": "Na 0.00 0.00 0.00; O 0.00 -0.87 -1.93; Zn -1.63 -0.25 -2.85; Zn 1.63 -0.25 -2.85; Zn 0.00 2.62 -2.34; Zn 0.00 -2.70 -2.35; O -1.59 1.71 -2.89; O 1.60 1.71 -2.89; O -3.18 -0.83 -1.87; O 3.19 -0.83 -1.87"}, "saddle of the hop in another direction": {"energy_over_the_lowest_site_eV": 0.925, "nearest_neighbours_A": "1 O at 2.48, 1 O at 2.50, 1 Zn at 2.61", "height_over_the_clean_slab's_outermost_atom_A": 1.31, "most_displaced_atom_of_the_slab": "Zn, by 0.83 Å", "adatom's_Bader_charge_e": 0.91, "adatom's_Hirshfeld_moment_muB": 0.02, "cell's_moment_muB": 0.98, "highest_filled_and_lowest_empty_level_at_the_sampled_k_points_from_the_vacuum_eV": {"HSE06+D3(BJ)": [-3.1, -2.95]}, "adatom's_rough_share_of_the_motion_along_the_path": 0.86, "atoms_around_the_adatom_A": "Na 0.00 0.00 0.00; O 0.97 -0.35 -2.25; O -0.59 2.09 -1.23; Zn -0.69 0.65 -2.43; O -0.60 -2.83 -1.22; Zn 2.65 0.45 -1.76; O -2.28 -0.40 -2.38; Zn 1.01 -2.33 -2.18; O 2.60 2.22 -1.24; Zn 0.99 2.88 -2.05; Zn -2.23 -2.34 -2.14; O 2.59 -2.92 -1.27; Zn -2.21 2.88 -1.99"}}, "clean_surface": {"band_edges_on_a_Γ_centred_2x2_mesh_from_the_vacuum_eV": {"r²SCAN+rVV10": [-5.91, -4.65], "HSE06+D3(BJ)": [-6.7, -4.17]}, "the_same_at_the_k_points_of_the_adatom's_runs,_which_can_miss_the_edges": {"r²SCAN+rVV10": [-6.07, -4.2], "HSE06+D3(BJ)": [-6.86, -3.74]}}, "free_atom": {"moment_muB": {"r²SCAN+rVV10": 1.0, "rev-vdW-DF2": 1.0, "PBEsol": 1.0, "HSE06+D3(BJ)": 1.0}}, "notes_on_the_results": {"doubts": ["In r²SCAN+rVV10 the lowest site and saddle of the hop in another direction have partly filled or nearly touching levels, so the energy and moment there may depend on the cell and the k-mesh, and no polaron was sought.", "For the lowest site, saddle of the hop in the easiest direction and saddle of the hop in another direction, the program warned in HSE06+D3(BJ) that the gap may close between the k-points."]}, "run_times": ["r²SCAN+rVV10 relaxation of a clean slab (128 atoms): 177 s on 16 vCPUs (AMD EPYC).", "search for sites and paths on the learned potential PET-MAD-S v1.6.0 (129 atoms): 243 s on 16 vCPUs (AMD EPYC).", "r²SCAN+rVV10 single points that steer the search in the DFT code, 11 runs (129 atoms): 13 to 34 s each on one H100.", "search for sites and paths on the learned potential PET-OMAD-S v1.0.0, corrected to the DFT points so far, 4 runs (129 atoms): 107 to 550 s each on 16 vCPUs (AMD EPYC, Intel Xeon).", "r²SCAN+rVV10 points that settle a minimum, and its search for lower states, in the DFT code (129 atoms): 49 s on one H100.", "r²SCAN+rVV10 points that settle a saddle, and its search for lower states, in the DFT code, 2 runs (129 atoms): 50 to 65 s each on one H100.", "r²SCAN+rVV10 single point of a clean slab, with the search for lower states, in the DFT code (128 atoms): 124 s on 16 vCPUs (AMD EPYC).", "r²SCAN+rVV10 states of a free atom in the DFT code (1 atoms): 80 s on 8 vCPUs (Intel Xeon).", "r²SCAN+rVV10 single point of a clean slab, for its band edges, in the DFT code (128 atoms): 7 s on one H200.", "r²SCAN+rVV10 single points for the adatom's vibrations in the DFT code, 3 runs (129 atoms): 30 to 33 s each on one H100.", "rev-vdW-DF2 relaxation of a clean slab, 2 runs (128 atoms): 33 to 136 s each on 16 vCPUs (AMD EPYC).", "rev-vdW-DF2 single point of a clean slab, with the search for lower states, in the DFT code (128 atoms): 88 s on 16 vCPUs (AMD EPYC).", "rev-vdW-DF2 states of a free atom in the DFT code (1 atoms): 24 s on 8 vCPUs (AMD EPYC).", "rev-vdW-DF2 points that settle a minimum, and its search for lower states, in the DFT code (129 atoms): 33 s on one H100.", "rev-vdW-DF2 points that settle a saddle, and its search for lower states, in the DFT code, 2 runs (129 atoms): 44 to 61 s each on one H100.", "PBEsol relaxation of a clean slab, 2 runs (128 atoms): 18 to 107 s each on 16 vCPUs (AMD EPYC).", "PBEsol single point of a clean slab, with the search for lower states, in the DFT code (128 atoms): 101 s on 16 vCPUs (AMD EPYC).", "PBEsol states of a free atom in the DFT code (1 atoms): 26 s on 8 vCPUs (Intel Xeon).", "PBEsol points that settle a minimum, and its search for lower states, in the DFT code (129 atoms): 50 s on one H100.", "PBEsol points that settle a saddle, and its search for lower states, in the DFT code, 2 runs (129 atoms): 47 to 67 s each on one H100.", "HSE06+D3(BJ) single point of a clean slab, with the search for lower states, in the DFT code (128 atoms): 51 s on one H200.", "HSE06+D3(BJ) states of a free atom in the DFT code (1 atoms): 64 s on 8 vCPUs (Intel Xeon).", "HSE06+D3(BJ) single point of a clean slab, for its band edges, in the DFT code (128 atoms): 11 s on one H200.", "HSE06+D3(BJ) single points, with the search for lower states, in the DFT code (129 atoms): 145 s on one H100."]}